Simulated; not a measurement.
{"formula": "Ba2Ir3CuSn4", "space_group": "P-4m2", "property": "Mössbauer parameters", "of": {"nucleus": "193Ir"}, "method": {"name": "r²SCAN", "program": "dft", "known_error": "These runs use's own PAW data, which differ from the ground state's."}, "notes": ["Spin–orbit coupling is left out, which can move the gradients at and beside Ir and Sn. In our tests it moved some heavy elements' by next to nothing, and Bi's in Bi₂Se₃ by over half."], "values": {"sites": {"Ir1": {"isomer_shift_mm_per_s": -0.05, "quadrupole_splitting_mm_per_s": 1.86, "Vzz_1e21_V_per_m2": 12.1, "asymmetry": 0, "Vzz_axis": "along c"}, "Ir2": {"isomer_shift_mm_per_s": 0.21, "quadrupole_splitting_mm_per_s": -1.19, "Vzz_1e21_V_per_m2": -7.68, "asymmetry": 0.13, "Vzz_axis": "along c (towards a neighbouring Sn)"}}, "mean_isomer_shift_mm_per_s": 0.13}, "structure": {"cell": {"a": 4.693, "c": 10.664}, "sites": [["Ba", "2g", 0, 0.5, 0.2438], ["Ir", "1a", 0, 0, 0], ["Ir", "2g", 0, 0.5, 0.6265], ["Cu", "1b", 0.5, 0.5, 0], ["Sn", "1c", 0.5, 0.5, 0.5], ["Sn", "1d", 0, 0, 0.5], ["Sn", "2g", 0, 0.5, 0.8789]], "relaxed_in": "r²SCAN", "starting_structure": "a calculated one from the Alexandria database"}, "ground_state": {"method": "r²SCAN", "program": "dft", "energy_above_hull_meV_per_atom": 62, "magnetic_order": "none"}, "notes_on_the_results": {"notes": ["The parameters are for atoms at rest. Velocities are for the γ ray of 73 keV. The splitting has the sign of eQVzz, for the ground level's tabulated quadrupole moment Q of +751 mb (Stone, IAEA, INDC(NDS)-0833, 2021). A site's number counts its element's sites in the structure's order.", "By Löwdin's projections in the DFT code, Ir1's d orbitals hold 8.27 electrons, and dxy + dx²−y² − (dxz + dyz)/2 − dz² is −0.15, with z along the axis of Vzz; Ir2's d orbitals hold 8.25 electrons, and dxy + dx²−y² − (dxz + dyz)/2 − dz² is −0.02, with z along the axis of Vzz. These counts move charge from anions to cations, so they compare only between sites with like neighbours, and to about 0.03 electron. A positive imbalance makes Vzz more positive, but uneven p orbitals, which aren't counted, often outweigh it.", "The isomer shift is against Ir metal, from the density at the nucleus by a straight line that is fitted to the measured shifts of 7 sites. So few sites make the known error itself unsure, and five of them are complex ions, which we calculated in salts of our own choice."]}, "run_times": {"this_property": ["r²SCAN single point with electric field gradients (10 atoms, 1,620 k-points): 68 s on 4 vCPUs (Intel Xeon).", "r²SCAN single point with electric field gradients on a coarser k-mesh as a check (10 atoms, 784 k-points): 78 s on 4 vCPUs (Intel Xeon).", "r²SCAN single point (10 atoms, 384 k-points): 27 s on 4 vCPUs (AMD EPYC).", "Together these used 12 vCPU-minutes."]}}